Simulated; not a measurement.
{"formula": "La2Ru2Ga", "space_group": "C2/c", "property": "electric field gradients and quadrupole couplings", "method": {"name": "r²SCAN", "program": "dft", "known_error": "In our tests on 74 crystals, 83 quadrupole couplings of various elements lay typically 10% from the measured ones, and within 25% four times in five, though small ones can be far off."}, "notes": ["The gradients are for atoms at rest. Vzz is the tensor's principal value of largest size. A coupling is the size of eQVzz/h, for the isotope's tabulated quadrupole moment Q (Stone, IAEA, INDC(NDS)-0833, 2021)."], "caution": "Some of these results are doubtful; see the notes after them.", "values": {"sites": {"La": {"Vzz_1e21_V_per_m2": 15.5, "asymmetry": 0.97, "isotope": "139La", "quadrupole_coupling_size_MHz": 77.2, "highest_NQR_line_MHz": 14.9}, "Ru": {"Vzz_1e21_V_per_m2": -12.0, "asymmetry": 0.76, "isotope": "101Ru", "quadrupole_coupling_size_MHz": 133, "highest_NQR_line_MHz": 36.6}, "Ga": {"Vzz_1e21_V_per_m2": -7.91, "asymmetry": 0.4, "Vzz_axis": "at 16° to its shortest bond (to Ru)", "isotope": "69Ga", "quadrupole_coupling_size_MHz": 32.7, "highest_NQR_line_MHz": 16.8}}}, "structure": {"cell": {"a": 10.109, "b": 5.901, "c": 7.917, "beta": 110.88}, "sites": [["La", "8f", 0.1505, 0.1456, 0.1568], ["Ru", "8f", 0.1375, 0.3421, 0.5322], ["Ga", "4e", 0, 0.5927, 0.25]], "relaxed_in": "r²SCAN", "starting_structure": "a calculated one from the Open Quantum Materials Database"}, "ground_state": {"method": "r²SCAN", "program": "dft", "energy_above_hull_meV_per_atom": 31, "magnetic_order": "none"}, "notes_on_the_results": {"notes": ["By Löwdin's projections, Ga's p orbital along the axis of Vzz holds 0.79 electrons, and the two across it 0.69 each on average. These counts move charge from anions to cations, so they compare only between sites with like neighbours, and to about 0.03 electron. In our tests an imbalance of under 0.2 electron followed the gradient poorly.", "At La and Ru, a coarser mesh of k-points may change the gradient by up to a quarter, or by 0.04 × 10²¹ V/m² where it is small.", "Where the asymmetry is near 1, Vzz's sign and axis say little."]}, "run_times": {"this_property": ["r²SCAN single point with electric field gradients, 2 runs (10 atoms): 24 s (810 k-points) and 34 s (1,764 k-points) on 16 vCPUs (AMD EPYC).", "r²SCAN single point (10 atoms, 400 k-points): 21 s on 16 vCPUs (AMD EPYC).", "Together these used 21 vCPU-minutes."]}}